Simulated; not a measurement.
{"formula": "At2Br", "space_group": "C2", "property": "effective masses", "method": {"name": "r²SCAN+rVV10 without spin–orbit coupling or phonons, as the bare bands' conductivity masses, averaged over each edge's carriers at 300 K", "program": "The DFT code and BoltzTraP2 26.3.1", "known_error": "Without spin–orbit coupling, masses in compounds of Tl, Pb, Bi, Po or At can be far off, and in our tests on two lead chalcogenides were about four times the measured ones or more."}, "notes": ["A carrier's mass is the harmonic mean over directions.", "The distance to the next band is the least at one k-point, among the states within 0.1 eV of the edge.", "Spin–orbit coupling on its heavy atoms can change the masses markedly.", "Coordinates of k are in the reciprocal axes of the conventional cell.", "The remaining notes are on the crystal's structure and ground state.", "Nearly all the compounds of At from which the hull is built are copies of like elements' compounds, so a missing competing phase is likelier than usual.", "Spin–orbit coupling, left out unless a result names it, is strong in At. In our r²SCAN tests it raised four astatides' formation energies by 0.2 eV per At atom, lowered KAtF₄'s by as much, and narrowed the astatides' gaps by up to 0.9 eV.", "The ground state's two gaps alone don't show whether spin–orbit coupling has inverted the bands.", "With spin–orbit coupling a gap in r²SCAN+rVV10 is usually too narrow, unless the bands are inverted, so it needn't be nearer the real one than the gap without."], "caution": "The crystal's structure or ground state is in some doubt; see the notes after the results.", "structure": {"cell": {"a": 7.494, "b": 4.667, "c": 14.335, "beta": 95.23}, "sites": [["At", "2a", 0, 0, 0], ["At", "2b", 0, 0.3287, 0.5], ["At", "4c", 0.0613, 0.6204, 0.1717], ["Br", "4c", 0.1732, 0.2878, 0.337]], "relaxed_in": "r²SCAN+rVV10", "starting_structure": "a guess, made by putting other elements into another crystal's structure, with its cell estimated from like compounds, by learned potentials and a fit to DFT's volumes"}, "values": {"electron_mass_mₑ": 0.78, "electron_masses_by_direction_mₑ": {"at 2° from c": 0.34, "along b": 1.5, "at 2° from the normal to the bc plane": 4.4}, "electron_density_of_states_mass_mₑ": 2.1, "effective_density_of_conduction_states_at_300_K_per_cm3": 7.5e+19, "conduction_bottom_at": "near k = (0.04, 0.14, −0.49)", "distance_to_the_next_conduction_band_eV": 0.67, "hole_mass_mₑ": 1.5, "hole_masses_by_direction_mₑ": {"along b": 1.2, "at 12° from c": 1.3, "at 12° from the normal to the bc plane": 2.4}, "hole_density_of_states_mass_mₑ": 1.6, "effective_density_of_valence_states_at_300_K_per_cm3": 4.9e+19, "valence_top_at": "zone-boundary point k = (0, 0, 0.5)", "distance_to_the_next_valence_band_eV": 0.03}, "ground_state": {"method": "r²SCAN+rVV10", "program": "dft", "energy_above_hull_meV_per_atom": 9, "magnetic_order": "none"}, "notes_on_the_results": {"notes": ["The remaining notes are on the crystal's structure and ground state.", "The crystal's relaxation moved far from the starting structure.", "At its size, the gap in r²SCAN+rVV10 is typically 20 to 40% too narrow, by our tests, and can be under half the real one."]}, "run_times": {"this_property": ["r²SCAN+rVV10 single point with band energies, 3 runs (6 atoms, 98 k-points): from 50 s (bands at 1 k-point) to 79 s (bands at 56 k-points) on 4 vCPUs (Intel Xeon), summing to 3.5 min.", "r²SCAN+rVV10 single point with band energies, 4 runs (6 atoms, 98 k-points): from 24 s to 65 s (both of those: bands at 320 k-points) on 16 vCPUs, summing to 3.2 min.", "BoltzTraP2, band interpolation and Boltzmann transport (6 atoms, 5 bands, 636 irreducible k-points): 27 s on 4 vCPUs (AMD EPYC).", "Together these used 66 vCPU-minutes."]}}